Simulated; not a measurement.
{"formula": "MgMoO4", "space_group": "P2/c", "property": "point defect", "of": {"defect": "F on O's site", "site": ["O", "4g", 0.2836, 0.3931, 0.0591]}, "method": {"name": "HSE06 supercell at one k-point, with the atoms held where r²SCAN left them after a search in PBEsol, and corrected for its size", "program": "VASP 6.6.1, with our DFT code for the band gap and the permittivities, and pydefect 0.10.1 for the correction", "known_error": "Twenty donors' levels were 0.13 eV from measured ones on average, but the eight deeper than 0.1 eV were 0.3 off and the worst 1.2."}, "notes": ["Charges from +1 to −1 were calculated, in a supercell of 96 atoms whose images lie 11.0 Å apart. There, at one mean-value k-point, away from Γ, VASP relaxed eleven defect structures with PBEsol, and then, with r²SCAN, the best at each charge that the defect held. A relaxation stops, often at its first step in the second functional, once it is predicted to gain under 4 meV more in the first or 8 meV in the second, and that gain is counted. One that runs out of steps may have up to 50 meV left. The size correction (after Kumagai and Oba) uses a static permittivity of 11.3 to 19.8 by axis. Of two sites it is on the one that is lowest at a charge of +1, by 0.22 eV in PBEsol. Its other charges were started only there, and on another site its levels may differ.", "Only the nearest neighbours are listed, so longer bonds may be left out.", "In such a compound of Mo, HSE06's gap may be too wide as well as too narrow, and the levels' depths err with it.", "The remaining notes are on the crystal's structure and ground state.", "The gap in r²SCAN is typically 20 to 30% too narrow, by our tests."], "caution": "Some of these results are doubtful; see the notes after them.", "values": {"host_band_gap_eV": 3.95, "stable_charges": [1, 0], "further_charges_may_be_stable": true, "transition_levels": [{"charges": "+1/0", "above_valence_band_eV": 3.28, "below_conduction_band_eV": 0.67}]}, "structure": {"cell": {"a": 4.691, "b": 5.701, "c": 4.884, "beta": 89.98}, "sites": [["Mg", "2e", 0, 0.177, 0.25], ["Mo", "2f", 0.5, 0.6895, 0.25], ["O", "4g", 0.2438, 0.1217, 0.5975], ["O", "4g", 0.2836, 0.3931, 0.0591]], "relaxed_in": "r²SCAN", "starting_structure": "a calculated one from the Materials Cloud three-dimensional crystals database, as copied in the data set Massive Atomic Diversity"}, "ground_state": {"method": "r²SCAN", "program": "our DFT code", "energy_above_hull_meV_per_atom": 6, "magnetic_order": "none"}, "notes_on_the_results": {"notes": ["VASP then ran HSE06 on two of the defect's structures and on the perfect cell, with the atoms held. Those are the states that were stable in r²SCAN or might become so, and the hybrid hasn't tested any other charge. The valence-band top is the perfect cell's highest level, moved by r²SCAN's step from its k-point to the true top, and the gap of 3.9 eV is HSE06's by our DFT code.", "As the Fermi level rises through the gap, the defect's charge goes from +1 to 0. (+1/0) lies 3.28 eV above the valence-band top and 0.67 eV below the conduction-band bottom. No negative state was found to be stable in the gap (but no starting structure put a second electron into the first one's distortion).", "Counting from the valence-band top, the study from r²SCAN's energies, in the same gap, has (+1/0) at 2.91 eV. That study's energy at a charge of 0 isn't plain r²SCAN's, whose self-interaction tends to spread a carrier. The trapped electron's energy is taken from its orbital, as calculated in the same structure without that carrier.", "At a charge of +1, it has 1 Mg at 2.00 Å and 2 Mo at 2.13 to 2.35 Å, where O had 2 Mo at 1.88 to 2.18 Å and 1 Mg at 2.04 Å. At a charge of 0, with one unpaired electron and 80% of the atoms' spin on one Mo, it has 1 Mg at 1.95 Å and 2 Mo at 2.18 to 2.32 Å, where O had 2 Mo at 1.88 to 2.18 Å and 1 Mg at 2.04 Å.", "With self-interaction taken out, the study in r²SCAN traps an electron 1.03 eV from the conduction-band bottom, at a charge of 0. Methods can differ by half an eV or more on such a carrier, even on one structure.", "At a charge of −1 the extra electrons spread widely from each of the search's usual starting structures that settled in PBEsol, whose conduction band lies too low. A DX centre isn't ruled out.", "The remaining notes are on the crystal's structure and ground state.", "The crystal lies 6 meV per atom above another structure of this formula, a measured one (COD 2300504) in space group C2/m."]}, "run_times": {"this_property": ["Our DFT code, r²SCAN single point (12 atoms, 72 k-points): 7 s on 4 vCPUs (AMD EPYC).", "Our DFT code, HSE06 single point with band energies (12 atoms, 72 k-points, bands at 5 k-points): 58 s on 16 vCPUs (AMD EPYC).", "Our DFT code, r²SCAN single point with band energies (12 atoms, 160 k-points, bands at 4 k-points): 10 s on 4 vCPUs (AMD EPYC).", "Our DFT code, r²SCAN DFPT Γ-point phonons, permittivity and Born charges with their ground state (12 atoms, 108 k-points, further k-points of its own for the field's response): 21 s on 16 vCPUs (Intel Xeon).", "pydefect, finite-size charge corrections, 19 runs: 2 to 4 s each on 4 vCPUs, summing to 58 s.", "Its runs, timed or not, include those on the perfect crystal, and the semilocal search for the defect's structures."]}}